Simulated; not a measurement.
{"material": "amorphous Tm₀.₇Al₀.₃O₀.₉₁N₀.₃₉ on GaN", "family": "amorphous insulators on GaN and silicon carbide", "design": {"channel": "GaN", "host": "Tm", "guest": "Al", "share": 0.3, "nitrogen": 0.3}, "what": "one cell of amorphous Tm₀.₇Al₀.₃O₀.₉₁N₀.₃₉", "formula": "Al14Tm32N18O42", "method": "Quenched from the melt with the learned potential PET-MAD, which also gave the vibrations, and relaxed with its cell in r²SCAN (our DFT code). The gap with vibrations is from one snapshot, so its difference from the gap at rest is noisy. A gap is at Γ. It passes over one filled level for every 20 anions, and up to as many empty ones that are spread over fewer than ten atoms. The optical permittivity is from r²SCAN in VASP.", "check_against_measurements": {"summary": "Barriers for holes were compared with 18 photoemission values from three groups, mostly of simple oxides on GaN. A change of insulator within one group's values was 0.63 eV off, against 1.03 eV for predicting no change, but among the metal oxides alone it was hardly better than predicting no change. Barriers for electrons failed the same check (1.6 eV off, no better than no change), and oxynitrides, the interface's own dipole and the other properties are unchecked.", "properties": {"barrier for holes": {"bar": "missed, with an error in a change of 0.63 eV, where 0.5 was allowed and predicting no change gives 1.03", "least_change_taken_as_resolved": "0.65 eV"}}, "failed": {"barrier for electrons": "an error in a change of 1.63 eV, against a bar of 0.50 and 1.60 for predicting no change"}}, "known_limit": "Against 12 measured cases on GaN and SiC, ten of this method's conduction edges were within about 0.8 eV, as often high as low. MgO's was about 3 eV too low, and that of an oxide of Al and Ti 1.5 eV too high. So a change in the barrier for electrons between insulators was no better than predicting none. Where our DFT code holds a lanthanide's 4f shell in the core, it uses pslibrary's PAW files with an added f projector. That projector was set by agreement with VASP, so a repeat in VASP isn't wholly independent.", "caveats": ["The learned potential treated Tm as Lu. DFT has Tm with its 4f shell in the core, so the edges leave out any 4f levels.", "By our own rule, a cell is partly crystallised if its cations' strongest Bragg peak is over half a perfect crystal's. Glassy ones have 0.15 to 0.4 of it, and some lie between.", "The hybrid's gaps of these glasses can miss those of real films by about 2 eV either way. Silica's is 9.9 eV against a measured 8.9 (Afanas'ev and Stesmans, 2000), and MgO's barriers on GaN are 2.3 eV for holes and 0.1 for electrons, against a measured 1.2 and 2.8 (Supardan and colleagues, 2019)."], "quench_ps": 14.1, "partly_crystallised": false, "density_g_cm3": 7.639, "optical_permittivity_zz": 4.131, "gap_ev": {"r2scan": 2.709, "hse06": 3.48, "dielectric_dependent_pbe0": 4.142, "dielectric_dependent_pbe0_with_vibrations": 3.937}, "cations": {"Al": {"anions_around": 4.143, "median_bond_angstrom": 1.814}, "Tm": {"anions_around": 5.969, "median_bond_angstrom": 2.267}}, "largest_force_left_ev_angstrom": 0.027, "structure_from_learned_potential": {"lattice_angstrom": [[11.323, 0.0, 0.0], [0.0, 11.323, 0.0], [0.0, 0.0, 11.323]], "sites_fractional": [["O", 0.6066, 0.3993, 0.1448], ["Tm", 0.8435, 0.1828, 0.9069], ["Tm", 0.6751, 0.3061, 0.3089], ["O", 0.8415, 0.2258, 0.3774], ["Al", 0.5885, 0.7558, 0.0867], ["Al", 0.299, 0.6089, 0.674], ["Al", 0.3456, 0.3292, 0.9714], ["Tm", 0.9463, 0.3813, 0.4066], ["Tm", 0.0666, 0.3842, 0.8927], ["Tm", 0.7208, 0.8593, 0.3241], ["O", 0.7506, 0.9711, 0.5], ["O", 0.8836, 0.3658, 0.9176], ["O", 0.8927, 0.944, 0.2957], ["Tm", 0.8671, 0.6406, 0.2465], ["O", 0.1703, 0.9759, 0.769], ["O", 0.5815, 0.8951, 0.0101], ["O", 0.0573, 0.7711, 0.8291], ["Tm", 0.696, 0.5547, 0.4516], ["O", 0.369, 0.1887, 0.3879], ["O", 0.2182, 0.0286, 0.9989], ["O", 0.6743, 0.2823, 0.9588], ["N", 0.0318, 0.1708, 0.8237], ["O", 0.204, 0.3748, 0.7547], ["Tm", 0.2493, 0.8171, 0.8475], ["Tm", 0.0261, 0.7102, 0.0077], ["N", 0.5425, 0.3922, 0.4263], ["O", 0.4454, 0.2477, 0.6353], ["O", 0.5768, 0.6075, 0.01], ["N", 0.6101, 0.7275, 0.7606], ["N", 0.6277, 0.1527, 0.1996], ["N", 0.1258, 0.0012, 0.2534], ["O", 0.3021, 0.7698, 0.3714], ["Tm", 0.5181, 0.5711, 0.825], ["Tm", 0.4306, 0.0395, 0.9821], ["Tm", 0.2203, 0.1313, 0.1503], ["Tm", 0.3462, 0.0176, 0.6783], ["O", 0.0486, 0.7339, 0.2269], ["N", 0.2034, 0.5371, 0.5571], ["O", 0.9691, 0.8781, 0.0656], ["Tm", 0.1612, 0.4164, 0.1903], ["O", 0.2184, 0.1835, 0.6202], ["Tm", 0.7891, 0.934, 0.0513], ["Tm", 0.1474, 0.6396, 0.3741], ["O", 0.7852, 0.4735, 0.3016], ["N", 0.4589, 0.7296, 0.1864], ["O", 0.4014, 0.92, 0.8446], ["O", 0.4233, 0.3635, 0.8385], ["Tm", 0.7342, 0.4713, 0.9921], ["Al", 0.0619, 0.1738, 0.6593], ["O", 0.8982, 0.7896, 0.6624], ["Tm", 0.5006, 0.7632, 0.6094], ["Tm", 0.839, 0.4123, 0.7172], ["Al", 0.1717, 0.0982, 0.8699], ["N", 0.0972, 0.2563, 0.2806], ["O", 0.2737, 0.9797, 0.5049], ["Tm", 0.4894, 0.0683, 0.292], ["Tm", 0.9231, 0.8695, 0.4912], ["O", 0.8537, 0.6237, 0.9638], ["Al", 0.5852, 0.2514, 0.0828], ["N", 0.8023, 0.9237, 0.8587], ["N", 0.0041, 0.5069, 0.736], ["Tm", 0.3966, 0.507, 0.4602], ["Tm", 0.603, 0.9252, 0.8143], ["O", 0.3031, 0.6106, 0.8328], ["N", 0.5231, 0.9527, 0.6396], ["N", 0.9779, 0.0523, 0.5865], ["Tm", 0.4682, 0.535, 0.1658], ["Al", 0.0182, 0.8882, 0.2138], ["O", 0.5656, 0.1046, 0.8657], ["O", 0.7672, 0.229, 0.7151], ["Al", 0.2531, 0.5911, 0.9814], ["O", 0.8738, 0.1125, 0.0762], ["O", 0.3138, 0.1607, 0.8337], ["Tm", 0.2815, 0.8371, 0.1752], ["Al", 0.3193, 0.2762, 0.7258], ["Tm", 0.1934, 0.1284, 0.4312], ["Al", 0.4618, 0.7692, 0.3411], ["Al", 0.1122, 0.431, 0.641], ["Al", 0.5955, 0.9916, 0.5091], ["N", 0.7355, 0.7681, 0.1583], ["O", 0.8132, 0.441, 0.5377], ["N", 0.8035, 0.7123, 0.4084], ["Tm", 0.8108, 0.141, 0.5478], ["Al", 0.2349, 0.8324, 0.5095], ["O", 0.4293, 0.2297, 0.0561], ["N", 0.0866, 0.7731, 0.4939], ["Tm", 0.7945, 0.7299, 0.8114], ["N", 0.2257, 0.7408, 0.0246], ["N", 0.5398, 0.9036, 0.3826], ["O", 0.0249, 0.3109, 0.5775], ["O", 0.1133, 0.5228, 0.0191], ["Al", 0.4821, 0.2516, 0.4835], ["Tm", 0.0507, 0.6796, 0.6622], ["O", 0.5172, 0.6547, 0.4365], ["O", 0.6759, 0.466, 0.8055], ["O", 0.3466, 0.4772, 0.0379], ["Tm", 0.5864, 0.2664, 0.7863], ["O", 0.3714, 0.005, 0.1657], ["O", 0.199, 0.2941, 0.0249], ["Tm", 0.9748, 0.9442, 0.764], ["Tm", 0.9467, 0.1276, 0.2465], ["O", 0.3006, 0.5114, 0.2897], ["O", 0.5978, 0.146, 0.4636], ["O", 0.0313, 0.5107, 0.298], ["O", 0.4431, 0.5597, 0.6435], ["N", 0.3026, 0.771, 0.6477]]}, "structure_after_r2scan": {"lattice_angstrom": [[11.27, -0.129, 0.058], [-0.129, 11.275, 0.001], [0.058, 0.001, 11.477]], "sites_fractional": [["O", 0.6039, 0.402, 0.149], ["Tm", 0.8312, 0.1788, 0.9074], ["Tm", 0.6731, 0.3007, 0.3107], ["O", 0.842, 0.2231, 0.3742], ["Al", 0.5874, 0.7516, 0.0877], ["Al", 0.2987, 0.6067, 0.6714], ["Al", 0.3388, 0.319, 0.9596], ["Tm", 0.9498, 0.3798, 0.402], ["Tm", 0.0626, 0.3827, 0.8918], ["Tm", 0.7219, 0.8523, 0.3262], ["O", 0.7545, 0.9757, 0.4986], ["O", 0.879, 0.3646, 0.9142], ["O", 0.8932, 0.9407, 0.2946], ["Tm", 0.872, 0.6373, 0.2462], ["O", 0.177, 0.9829, 0.772], ["O", 0.5827, 0.8896, 0.0102], ["O", 0.0583, 0.7778, 0.8311], ["Tm", 0.6966, 0.5472, 0.4512], ["O", 0.3645, 0.1884, 0.3919], ["O", 0.2206, 0.0312, 0.0001], ["O", 0.6681, 0.2882, 0.9633], ["N", 0.0289, 0.1682, 0.8243], ["O", 0.2013, 0.3808, 0.7526], ["Tm", 0.2551, 0.8195, 0.8439], ["Tm", 0.0292, 0.7113, 0.0048], ["N", 0.5412, 0.3891, 0.4288], ["O", 0.4453, 0.2383, 0.6388], ["O", 0.5727, 0.6069, 0.0059], ["N", 0.6128, 0.7278, 0.7531], ["N", 0.6141, 0.1526, 0.1984], ["N", 0.1242, 0.0089, 0.262], ["O", 0.3054, 0.7667, 0.3765], ["Tm", 0.5153, 0.5691, 0.8205], ["Tm", 0.4408, 0.0336, 0.9927], ["Tm", 0.2253, 0.1322, 0.1505], ["Tm", 0.3506, 0.0298, 0.6777], ["O", 0.0658, 0.7391, 0.2268], ["N", 0.2017, 0.5364, 0.554], ["O", 0.9727, 0.8762, 0.0723], ["Tm", 0.1604, 0.4192, 0.1842], ["O", 0.2195, 0.1899, 0.6223], ["Tm", 0.7924, 0.9282, 0.0524], ["Tm", 0.1495, 0.6386, 0.377], ["O", 0.7891, 0.4692, 0.3033], ["N", 0.4567, 0.7275, 0.1873], ["O", 0.4044, 0.9321, 0.8441], ["O", 0.4249, 0.3708, 0.8331], ["Tm", 0.7305, 0.4742, 0.99], ["Al", 0.0639, 0.1779, 0.6624], ["O", 0.9026, 0.7949, 0.6624], ["Tm", 0.5022, 0.7651, 0.6022], ["Tm", 0.8363, 0.4111, 0.7153], ["Al", 0.1719, 0.103, 0.8753], ["N", 0.0927, 0.2621, 0.2816], ["O", 0.2767, 0.9826, 0.5086], ["Tm", 0.4823, 0.0627, 0.3003], ["Tm", 0.9268, 0.8729, 0.4922], ["O", 0.8544, 0.6267, 0.9634], ["Al", 0.578, 0.256, 0.086], ["N", 0.8068, 0.9237, 0.861], ["N", 0.0023, 0.5114, 0.7353], ["Tm", 0.3949, 0.5046, 0.4567], ["Tm", 0.6042, 0.9243, 0.8133], ["O", 0.3036, 0.6091, 0.8284], ["N", 0.5266, 0.9573, 0.6411], ["N", 0.9846, 0.0562, 0.5828], ["Tm", 0.4624, 0.531, 0.1617], ["Al", 0.0226, 0.8901, 0.2173], ["O", 0.579, 0.1035, 0.8761], ["O", 0.7645, 0.2261, 0.7175], ["Al", 0.2538, 0.5872, 0.9752], ["O", 0.8677, 0.1109, 0.0755], ["O", 0.3095, 0.1809, 0.8418], ["Tm", 0.2788, 0.8265, 0.1765], ["Al", 0.3179, 0.2847, 0.7232], ["Tm", 0.1837, 0.1237, 0.4326], ["Al", 0.4628, 0.7642, 0.3404], ["Al", 0.1081, 0.4341, 0.6411], ["Al", 0.5996, 0.9929, 0.5097], ["N", 0.7331, 0.7609, 0.161], ["O", 0.8089, 0.4296, 0.5358], ["N", 0.8099, 0.7069, 0.4071], ["Tm", 0.8167, 0.1473, 0.5482], ["Al", 0.2389, 0.8337, 0.5106], ["O", 0.4234, 0.23, 0.0534], ["N", 0.0888, 0.7752, 0.4938], ["Tm", 0.7983, 0.7299, 0.8095], ["N", 0.2333, 0.7385, 0.0192], ["N", 0.54, 0.8973, 0.392], ["O", 0.0188, 0.3117, 0.5815], ["O", 0.1096, 0.5234, 0.0148], ["Al", 0.4798, 0.2483, 0.4865], ["Tm", 0.0562, 0.686, 0.6641], ["O", 0.5202, 0.6498, 0.4307], ["O", 0.6746, 0.4652, 0.8057], ["O", 0.3404, 0.4707, 0.0337], ["Tm", 0.5846, 0.265, 0.7904], ["O", 0.3693, 0.9986, 0.1699], ["O", 0.1903, 0.2902, 0.0221], ["Tm", 0.9801, 0.9501, 0.7644], ["Tm", 0.945, 0.1274, 0.2439], ["O", 0.3006, 0.5117, 0.2863], ["O", 0.5961, 0.1459, 0.461], ["O", 0.0315, 0.5133, 0.2923], ["O", 0.4426, 0.5612, 0.6386], ["N", 0.2992, 0.7697, 0.6479]]}, "run_times": ["r²SCAN and HSE06 on the channel's crystal in our DFT code (4 atoms): 11 s on 16 vCPUs (Intel Xeon).", "melt, quench and vibrations of the glass with PET-MAD, 6 runs (106 atoms): 1,789 to 2,173 s each on 4 vCPUs (AMD EPYC).", "r²SCAN relaxation of the glass in our DFT code, 6 runs (106 atoms): 152 to 330 s each on 16 vCPUs (AMD EPYC, Intel Xeon).", "levels of the glass in our DFT code, once with HSE06 and twice with dielectric-dependent PBE0, 6 runs (106 atoms): 190 to 588 s each on 16 vCPUs (AMD EPYC, Intel Xeon).", "melt and quench of the insulator on the channel with PET-MAD, 10 runs (291 atoms): 1,271 to 1,626 s each on 16 vCPUs (AMD EPYC).", "r²SCAN relaxation of the stack in our DFT code, 10 runs (381 atoms): 532 to 1,026 s each on 16 vCPUs (AMD EPYC, Intel Xeon)."]}